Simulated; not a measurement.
{"formula": "Ba2Pt3RhO12", "space_group": "R-3m", "property": "magnetic ground state among collinear orders", "method": {"name": "r²SCAN", "program": "dft", "known_error": "On oxides and halides that come out as metals without a U in our tests, it told rightly whether a magnet has a net moment or is an antiferromagnet in 25 of 44, and gave moments to 32 of 38 that have no magnetic order. Its competing phases and elements may have used any of our builds. Put on one zero, their energies agreed within 0.13 meV per atom in nine of ten, but about one magnetic run in fifty ended in another state."}, "notes": ["The moments are spins alone, and a site's is that within a sphere whose radius is about 0.4 of its atom's shortest bond. That holds only a third to three quarters of a 4d or 5d ion's spin.", "A label such as O1 counts that element's sites, in the structure's order.", "The values with spin–orbit coupling rest on a further run, with no atom moved and the spins started along c. All the others leave it out.", "Without a U, r²SCAN can turn an insulating oxide or halide with moments into a metal.", "The magnetic orders were compared without spin–orbit coupling, which is strong on Pt and Rh, and can change which is lowest.", "r²SCAN can give a metal moments that are too large, or that the real one lacks, and can choose the wrong order."], "caution": "Some of these results are doubtful; see the notes after them.", "values": {"magnetic_order": "ferromagnetic", "kind_of_order_is_decided_in_this_method": true, "net_moment_μB_per_formula_unit": 5.0, "magnetisation_T": 0.24, "site_moments_μB": {"Pt": 0.32, "Rh": 0.79, "O1": 0.19, "O2": 0.22}, "spin_polarisation_at_fermi_level_percent": -100, "whole_band_gap_of_the_insulating_spin_eV": 2.53, "with_spin_orbit": {"sizes_of_spin_moments_μB": {"Pt": 0.16, "Rh": 0.76, "O": 0.17}, "net_spin_moment_μB_per_formula_unit": 0.35}, "without_it_on_the_same_k_points": {"sizes_of_spin_moments_μB": {"Pt": 0.32, "Rh": 0.79, "O": 0.21}, "net_spin_moment_μB_per_formula_unit": 5.0}, "list_of_orders": [{"order": "parallel spins", "energy_meV_per_magnetic_atom": 0}, {"order": "spins opposed in none of the Pt–Pt pairs at 3.52 Å, half of the Pt–Rh pairs at 3.53 Å, none of the Pt–Pt pairs at 6.09 Å and all at 6.12 Å", "energy_meV_per_magnetic_atom": 63}, {"order": "parallel spins (0.3 μB on only 1/3 of the Pt)", "energy_meV_per_magnetic_atom": 75}]}, "structure": {"cell": {"a": 7.032, "c": 17.333}, "sites": [["Ba", "6c", 0, 0, 0.3707], ["Pt", "9d", 0.5, 0, 0.5], ["Rh", "3a", 0, 0, 0], ["O", "18h", 0.1391, 0.8609, 0.1967], ["O", "18h", 0.1379, 0.8621, 0.9445]], "relaxed_in": "r²SCAN", "starting_structure": "a calculated one from the Alexandria database"}, "ground_state": {"method": "r²SCAN", "program": "dft", "energy_above_hull_meV_per_atom": 65}, "notes_on_the_results": {"notes": ["By their coarse meshes of k-points, the list's energies can be several meV off.", "The polarisation is averaged over about 0.1 eV, and is negative since it favours the minority spin.", "This is the lowest state found from ten collinear starts. The list's distances and energies, per Rh, are from rougher runs with fewer k-points, on the structure relaxed from parallel spins. With the two compared states relaxed and with the full k-points, the best other state lies 48 meV per Rh higher. The list leaves out further states, from +95 up.", "The Rh ions lie on a symmetry axis and, by a rough count from the net moment, may have their d level partly filled, and no run started from a Jahn–Teller distortion that alternates from ion to ion. So r²SCAN could have missed a gap that needs such a distortion, or an order of the orbitals or charges.", "It is a half-metal, with its gap in the majority spin.", "Spin–orbit coupling takes the ground state's density of states at the Fermi level from 0.26 to 0.44 per eV per atom."]}}